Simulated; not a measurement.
{"material": "amorphous SiO₂/largely crystalline HfO₂ with an oxide layer of 50% Ga and 50% Mo", "family": "dipole layers between amorphous silica and largely crystalline hafnia", "design": {"dopant": "Ga", "codopant": "Mo", "share": 50}, "added_cations_1e14_per_cm2": {"Ga": 3.63, "Mo": 3.63}, "method": "Learned potentials made this structure. NEP89 quenched the two films, and PET-MAD relaxed them, and then, with every mass set to 25 u, melted the middle of the stack at 5000 K, held it at 3200 K for 4.5 ps, cooled it to 1400 K in 9 ps and then to 100 K, and relaxed it. r²SCAN at 500 eV (PAW, Γ point, dipole correction) then relaxed it for up to 12 steps, towards 0.12 eV/Å. Atoms tagged 0 stayed where the potentials put them, and those tagged 2 moved as one body. The undoped stacks' and crystalline oxides' values were calculated beforehand in the DFT code, with the same PAW files. A threshold shift is the vacuum step of a blank, which is the same stack with a layer of HfO₂, less this stack's.", "check_against_measurements": "This method missed its check: for six elements, differences between mean shifts were 0.32 V off, where 0.25 was allowed and predicting no change gives 0.44. That supports a large change's direction, and not its size. The other quantities are unchecked. No measured shift was compared for Ga. No measured shift was compared for Mo.", "limits": "There is no silicon channel, gate metal or fixed charge, and the layer was put at the interface by hand. The potentials have no explicit long-range electrostatics. PET-MAD's energies favour large dipoles more than r²SCAN's do, so it probably exaggerates differences between layers. The slab's free faces can set its gap. The melt's height is fixed by an assumed volume for each oxide, which the added thickness mostly repeats.", "note": "This is one small glass. Its step scatters from glass to glass by 0.6 to 1.2 V, depending on the layer, so only the mean of many is a prediction. A state's shares are as the DFT code divides it among the atoms, and another division would give other shares.", "zero_of_the_shifts": "The blank only adds HfO₂ to HfO₂, which should shift nothing, yet its vacuum step lies 0.26 ± 0.05 V from that of the stack with no layer, for an unknown cause. So the zero of these shifts is unsure by about that much, and those from the blank were mostly more negative than the measured ones.", "threshold_shift_of_all_cells_V": {"mean": -0.004, "standard_error": 0.075, "cells": 128, "mean_from_the_stack_with_no_layer": 0.261}, "r2SCAN": {"vacuum_step_hafnia_less_silica_eV": -0.996, "slab_gap_eV": 2.15, "highest_filled_state_shares": {"Si": 0.0, "O": 0.95, "Hf": 0.05, "Ga": 0.0, "Mo": 0.0}, "lowest_empty_state_shares": {"Si": 0.01, "O": 0.36, "Hf": 0.01, "Ga": 0.01, "Mo": 0.61}, "threshold_shift_V": -0.4, "largest_force_left_eV_per_angstrom": 0.977, "dopants": {"Ga": {"effective_coordination_number": 3.88, "oxygen_bond_angstrom": 1.856, "share_of_its_oxygens_on_Si": 0.27, "share_of_its_oxygens_on_Hf": 0.6}, "Mo": {"effective_coordination_number": 4.21, "oxygen_bond_angstrom": 1.809, "share_of_its_oxygens_on_Si": 0.18, "share_of_its_oxygens_on_Hf": 0.47}}, "Si_O_Si_bridges": 43, "oxygens_on_one_Si": 10, "O_O_bonds": 0}, "structure_from_the_learned_potentials": {"cell_angstrom": [10.5, 10.5, 30.0], "elements": "Si O O Si O O O O O O O O O O Si O O O O Si O Si O Si O O O Si O O Si O Si Si O O O O O Si O O Si Si Si Si Si O O O O O O Si Si O O O Si Si Si Si O O O O O O Si Si O O O O Hf O O Hf Hf O O Hf O O O O O Hf Hf O O Hf Hf O O Hf O O O O O Hf O O O Hf Hf Hf O O Hf O O O Hf O O O O O O O O Hf O Hf Hf Hf Hf O O O O O O O O Hf Hf Hf Hf O O O O O Ga O Ga Mo O O O O O O Ga O O Mo O O Mo Mo Ga O O O O O", "tags": "10011111001101001000000010101101100110010001010000011001001111001111100122122122222111111222112121112121222112121222112211221121211122121222111111111111111111111111111111", "positions_angstrom": [[5.496, 5.293, 10.051], [6.033, 1.217, 6.48], [3.886, 8.082, 8.796], [2.1, 4.909, 13.157], [0.694, 4.267, 12.59], [9.506, 6.336, 12.218], [2.173, 0.549, 12.866], [7.031, 4.953, 10.469], [4.447, 2.524, 8.206], [1.002, 2.716, 5.443], [3.412, 4.106, 12.742], [7.141, 2.261, 10.481], [8.086, 0.843, 8.165], [9.235, 8.455, 10.614], [3.244, 1.565, 8.736], [6.092, 9.52, 8.012], [1.654, 7.547, 10.01], [9.304, 9.105, 8.214], [6.905, 5.936, 6.208], [1.547, 9.244, 6.047], [5.449, 5.414, 8.459], [9.769, 4.477, 8.675], [0.288, 3.91, 7.575], [2.596, 6.413, 6.17], [5.383, 9.302, 10.487], [10.462, 9.365, 5.767], [9.152, 0.57, 10.292], [6.982, 0.121, 7.182], [2.186, 6.307, 12.365], [4.595, 4.02, 10.506], [2.14, 1.703, 6.058], [8.783, 3.793, 11.971], [1.934, 7.688, 11.612], [4.805, 9.402, 8.983], [7.857, 9.764, 6.114], [9.052, 3.078, 9.091], [2.669, 1.844, 10.202], [8.753, 5.523, 7.985], [1.642, 5.239, 5.572], [4.589, 3.326, 11.991], [5.622, 3.816, 6.307], [9.032, 7.354, 6.151], [8.516, 5.862, 6.421], [8.326, 1.719, 9.505], [4.952, 2.414, 6.656], [8.985, 6.094, 15.994], [9.152, 8.893, 6.579], [4.192, 6.049, 6.15], [2.104, 0.169, 5.506], [2.278, 7.878, 5.465], [9.487, 4.816, 5.56], [0.865, 10.031, 10.017], [8.505, 8.664, 13.082], [5.515, 5.344, 6.823], [2.284, 7.912, 8.547], [5.034, 6.637, 10.854], [2.138, 6.531, 7.725], [2.01, 1.713, 7.694], [9.794, 9.676, 9.7], [9.597, 7.943, 12.094], [9.969, 4.868, 11.69], [7.285, 3.626, 11.387], [3.814, 0.082, 8.574], [1.738, 9.137, 7.65], [10.347, 5.015, 10.103], [1.051, 2.265, 14.89], [3.325, 8.517, 11.799], [6.127, 3.609, 12.524], [4.883, 8.116, 11.484], [0.465, 4.179, 5.985], [3.65, 2.209, 5.708], [0.654, 8.382, 12.353], [7.256, 10.051, 24.491], [2.009, 3.04, 24.508], [7.335, 8.422, 20.392], [2.009, 10.045, 24.496], [4.452, 6.537, 24.557], [8.961, 9.322, 16.41], [5.881, 3.04, 23.017], [9.696, 3.044, 24.554], [7.256, 3.047, 24.484], [0.636, 10.045, 23.024], [9.698, 6.547, 24.548], [6.52, 5.581, 18.594], [10.435, 2.865, 17.125], [9.546, 6.014, 17.488], [5.671, 0.835, 18.945], [4.728, 6.55, 19.076], [7.273, 4.966, 20.363], [2.008, 6.547, 24.507], [4.452, 3.035, 24.552], [0.638, 3.046, 23.033], [2.445, 4.595, 20.462], [4.531, 5.487, 16.52], [10.021, 4.795, 22.739], [4.397, 2.59, 18.486], [2.045, 8.293, 22.544], [3.318, 9.993, 20.248], [6.138, 10.019, 21.012], [3.272, 2.584, 20.282], [7.293, 8.294, 22.539], [10.378, 3.019, 19.23], [10.019, 8.296, 22.733], [0.893, 6.498, 20.959], [2.048, 4.797, 22.551], [8.551, 8.295, 24.121], [3.3, 1.288, 24.13], [7.187, 1.143, 20.391], [1.1, 4.76, 18.978], [7.294, 4.803, 22.535], [2.155, 8.29, 20.373], [4.451, 10.037, 24.555], [5.06, 10.412, 14.039], [9.698, 10.045, 24.547], [8.548, 1.295, 24.118], [7.291, 1.296, 22.533], [4.037, 2.572, 14.774], [5.987, 6.574, 20.862], [10.02, 1.298, 22.734], [4.765, 1.288, 22.733], [0.859, 10.063, 20.908], [0.534, 8.259, 19.068], [4.77, 4.791, 22.742], [3.3, 8.287, 24.13], [6.457, 3.065, 20.714], [1.684, 1.3, 16.841], [8.548, 4.795, 24.122], [10.192, 6.32, 19.313], [5.882, 10.041, 23.022], [0.843, 3.103, 20.958], [8.497, 9.079, 18.263], [8.911, 1.567, 19.323], [2.044, 1.3, 22.545], [4.768, 8.289, 22.739], [2.707, 0.353, 15.39], [7.258, 6.546, 24.501], [5.889, 3.141, 17.366], [0.639, 6.546, 23.03], [5.887, 6.541, 23.027], [3.303, 4.788, 24.135], [10.088, 10.177, 19.25], [8.536, 6.785, 20.356], [5.867, 8.415, 18.982], [3.427, 8.176, 18.535], [3.321, 6.565, 20.519], [1.065, 1.241, 18.964], [2.293, 1.027, 20.601], [7.483, 9.981, 15.217], [1.813, 0.578, 11.129], [6.932, 9.616, 13.517], [7.473, 5.611, 15.819], [2.839, 3.029, 17.129], [8.611, 9.976, 20.632], [4.092, 4.593, 19.184], [4.358, 1.756, 12.26], [9.051, 4.41, 19.715], [6.226, 4.85, 16.867], [5.829, 8.252, 12.802], [8.777, 2.411, 14.866], [4.554, 9.767, 18.363], [4.959, 9.543, 16.759], [9.895, 5.039, 15.08], [10.155, 3.236, 15.36], [3.678, 1.022, 13.958], [3.435, 4.216, 15.803], [2.121, 4.938, 14.768], [9.28, 7.625, 15.538], [7.171, 0.442, 12.556], [0.008, 10.443, 16.966], [3.372, 0.736, 17.938]]}, "structure_after_r2SCAN": {"cell_angstrom": [10.5, 10.5, 30.0], "elements": "Si O O Si O O O O O O O O O O Si O O O O Si O Si O Si O O O Si O O Si O Si Si O O O O O Si O O Si Si Si Si Si O O O O O O Si Si O O O Si Si Si Si O O O O O O Si Si O O O O Hf O O Hf Hf O O Hf O O O O O Hf Hf O O Hf Hf O O Hf O O O O O Hf O O O Hf Hf Hf O O Hf O O O Hf O O O O O O O O Hf O Hf Hf Hf Hf O O O O O O O O Hf Hf Hf Hf O O O O O Ga O Ga Mo O O O O O O Ga O O Mo O O Mo Mo Ga O O O O O", "tags": "10011111001101001000000010101101100110010001010000011001001111001111100122122122222111111222112121112121222112121222112211221121211122121222111111111111111111111111111111", "positions_angstrom": [[5.469, 5.224, 10.04], [6.033, 1.217, 6.48], [3.886, 8.082, 8.796], [2.071, 4.774, 13.175], [0.756, 4.169, 12.412], [9.572, 6.318, 12.213], [2.072, 0.47, 12.688], [6.998, 4.904, 10.478], [4.447, 2.524, 8.206], [1.002, 2.716, 5.443], [3.468, 4.074, 12.802], [7.155, 2.221, 10.472], [8.086, 0.843, 8.165], [9.171, 8.523, 10.75], [3.244, 1.565, 8.736], [6.092, 9.52, 8.012], [1.744, 7.494, 10.056], [9.304, 9.105, 8.214], [6.905, 5.936, 6.208], [1.547, 9.244, 6.047], [5.449, 5.414, 8.459], [9.769, 4.477, 8.675], [0.288, 3.91, 7.575], [2.596, 6.413, 6.17], [5.369, 9.266, 10.488], [10.462, 9.365, 5.767], [9.232, 0.605, 10.268], [6.982, 0.121, 7.182], [2.18, 6.255, 12.528], [4.572, 3.954, 10.508], [2.14, 1.703, 6.058], [8.79, 3.782, 11.933], [1.999, 7.602, 11.677], [4.805, 9.402, 8.983], [7.857, 9.764, 6.114], [9.046, 3.084, 9.083], [2.612, 1.868, 10.171], [8.753, 5.523, 7.985], [1.642, 5.239, 5.572], [4.586, 3.264, 11.994], [5.622, 3.816, 6.307], [9.032, 7.354, 6.151], [8.516, 5.862, 6.421], [8.347, 1.715, 9.496], [4.952, 2.414, 6.656], [8.509, 5.114, 15.812], [9.152, 8.893, 6.579], [4.192, 6.049, 6.15], [2.104, 0.169, 5.506], [2.278, 7.878, 5.465], [9.487, 4.816, 5.56], [0.848, 9.92, 9.942], [8.743, 8.603, 13.405], [5.515, 5.344, 6.823], [2.284, 7.912, 8.547], [4.959, 6.56, 10.792], [2.138, 6.531, 7.725], [2.01, 1.713, 7.694], [9.753, 9.641, 9.72], [9.635, 7.944, 12.202], [9.987, 4.853, 11.661], [7.286, 3.578, 11.384], [3.814, 0.082, 8.574], [1.738, 9.137, 7.65], [10.341, 5.041, 10.075], [0.752, 1.586, 14.732], [3.412, 8.401, 11.905], [6.127, 3.51, 12.518], [4.932, 8.021, 11.448], [0.465, 4.179, 5.985], [3.65, 2.209, 5.708], [0.721, 8.351, 12.356], [6.697, 8.908, 24.36], [1.449, 1.897, 24.377], [6.634, 7.189, 20.349], [1.449, 8.901, 24.365], [3.892, 5.394, 24.426], [8.974, 8.484, 15.559], [5.321, 1.897, 22.885], [9.136, 1.901, 24.423], [6.696, 1.904, 24.353], [0.076, 8.902, 22.893], [9.138, 5.404, 24.417], [6.081, 4.565, 18.496], [9.899, 1.782, 16.97], [9.024, 5.065, 17.321], [5.167, -0.249, 18.805], [4.188, 5.448, 18.786], [6.735, 3.819, 20.236], [1.449, 5.404, 24.375], [3.892, 1.892, 24.421], [0.078, 1.903, 22.902], [1.909, 3.507, 20.319], [4.097, 4.709, 16.768], [9.462, 3.652, 22.608], [3.982, 1.542, 18.41], [1.485, 7.149, 22.413], [2.745, 8.902, 20.048], [5.582, 8.879, 20.895], [2.663, 1.461, 20.082], [6.733, 7.151, 22.408], [9.842, 1.883, 19.086], [9.46, 7.153, 22.602], [0.342, 5.364, 20.827], [1.488, 3.654, 22.42], [7.991, 7.152, 23.99], [2.741, 0.144, 23.998], [6.644, -0.036, 20.205], [0.576, 3.633, 18.836], [6.735, 3.659, 22.404], [1.577, 7.211, 20.228], [3.892, 8.894, 24.424], [5.055, 10.188, 13.773], [9.138, 8.902, 24.416], [7.988, 0.152, 23.987], [6.732, 0.152, 22.402], [3.755, 2.272, 14.687], [5.44, 5.419, 20.758], [9.46, 0.155, 22.603], [4.205, 0.145, 22.602], [0.272, 8.986, 20.747], [-0.001, 7.143, 18.926], [4.21, 3.648, 22.61], [2.741, 7.144, 23.999], [5.904, 1.91, 20.513], [1.346, 0.407, 16.612], [7.988, 3.652, 23.99], [9.641, 5.198, 19.18], [5.323, 8.898, 22.891], [0.281, 1.943, 20.815], [8.406, 8.393, 17.412], [8.408, 0.448, 19.25], [1.485, 0.157, 22.414], [4.209, 7.146, 22.608], [2.719, -0.077, 15.114], [6.698, 5.403, 24.369], [5.382, 2.166, 17.196], [0.079, 5.402, 22.898], [5.327, 5.398, 22.896], [2.744, 3.645, 24.004], [9.527, 9.038, 18.893], [7.993, 5.672, 20.209], [5.304, 7.323, 18.806], [2.857, 7.153, 18.279], [2.732, 5.499, 20.221], [0.517, 0.109, 18.66], [1.671, -0.088, 20.43], [7.31, 9.632, 15.171], [1.66, 0.605, 10.977], [6.773, 9.569, 13.458], [7.03, 4.492, 15.624], [2.438, 2.192, 17.028], [7.97, 8.673, 20.1], [3.673, 3.479, 19.203], [4.312, 1.689, 12.198], [8.506, 3.298, 19.523], [5.846, 3.849, 16.8], [6.048, 8.027, 12.642], [8.424, 1.506, 14.511], [3.961, 8.664, 18.161], [4.398, 8.478, 16.558], [9.547, 4.089, 14.962], [9.726, 2.306, 15.229], [3.55, 0.778, 13.773], [2.938, 3.568, 15.879], [1.921, 4.588, 14.772], [8.782, 6.549, 15.172], [7.327, 0.248, 12.405], [0.118, 9.416, 16.148], [2.926, -0.267, 17.746]]}, "run_times": ["melt and quench of 2 cells with the learned potential PET-MAD, 64 runs (170 atoms): 2,516 to 6,238 s each on 4 vCPUs (AMD EPYC, Intel Xeon).", "r²SCAN relaxation, 128 runs (170 atoms): 104 to 777 s each on 16 vCPUs (AMD EPYC, Intel Xeon).", "HSE06 single point, 4 runs (170 atoms): 717 to 987 s each on 16 vCPUs (AMD EPYC, Intel Xeon)."]}